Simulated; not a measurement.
{"formula": "C16H18Cu3N2O18P4", "space_group": "P-1", "property": "altermagnetism and spin splitting", "method": {"name": "r²SCAN+rVV10", "program": "dft", "known_error": "Its classing of a given order agreed with a second analysis for all 137 antiferromagnets in our tests, so it is as sure as the calculated order and structure."}, "notes": ["In the calculated order, spins are parallel out to 4.56 Å, and opposed in all of the Cu2–Cu2 pairs at 4.99 Å and in all at 5.05 Å. An element's sites are numbered as they come in the structure. The real crystal's pattern can be another.", "The remaining notes are on the crystal's structure and ground state.", "r²SCAN binds monovalent Cu in oxides too weakly against divalent Cu and the metal, by about 0.1 eV for each Cu atom in our test against measurement. So it makes Cu₂O unstable against CuO and Cu, though the real one is stable.", "Without a U, the gap in r²SCAN+rVV10 of a compound with moments on an open d shell can be several times too narrow.", "r²SCAN+rVV10 can choose the wrong magnetic order, or give one to a crystal that really has none."], "values": {"is_altermagnet": false, "largest_spin_moment_within_a_sphere_μB": 0.7}, "structure": {"cell": {"a": 8.286, "b": 8.754, "c": 9.615, "alpha": 109.36, "beta": 100.13, "gamma": 108.46}, "sites": [["N", "2i", 0.2433, 0.5332, 0.1084], ["H", "2i", 0.1286, 0.5056, 0.6126], ["H", "2i", 0.1528, 0.8949, 0.4765], ["H", "2i", 0.157, 0.4098, 0.0922], ["H", "2i", 0.2098, 0.6483, 0.3216], ["H", "2i", 0.2823, 0.43, 0.8956], ["H", "2i", 0.3506, 0.9708, 0.922], ["H", "2i", 0.4236, 0.8638, 0.7698], ["H", "2i", 0.4246, 0.9504, 0.3728], ["H", "2i", 0.4918, 0.2824, 0.0644], ["Cu", "1a", 0, 0, 0], ["Cu", "2i", 0.2739, 0.2444, 0.5227], ["C", "2i", 0.1905, 0.9022, 0.6897], ["C", "2i", 0.279, 0.673, 0.2406], ["C", "2i", 0.3214, 0.5483, 0], ["C", "2i", 0.3735, 0.9663, 0.8126], ["C", "2i", 0.4002, 0.8379, 0.2682], ["C", "2i", 0.4459, 0.71, 0.0244], ["C", "2i", 0.4842, 0.4402, 0.4154], ["C", "2i", 0.4897, 0.8584, 0.1605], ["P", "2i", 0.0328, 0.7084, 0.7029], ["P", "2i", 0.0955, 0.071, 0.7282], ["O", "2i", 0.0097, 0.2262, 0.1457], ["O", "2i", 0.0992, 0.0119, 0.3765], ["O", "2i", 0.1131, 0.1374, 0.9009], ["O", "2i", 0.1248, 0.3898, 0.4444], ["O", "2i", 0.1327, 0.5864, 0.7173], ["O", "2i", 0.2098, 0.2228, 0.6979], ["O", "2i", 0.2139, 0.8502, 0.5409], ["O", "2i", 0.3979, 0.2768, 0.3704], ["O", "2i", 0.4527, 0.4846, 0.6654]], "relaxed_in": "r²SCAN+rVV10", "starting_structure": "a measured one from the Crystallography Open Database"}, "ground_state": {"method": "r²SCAN+rVV10", "program": "dft", "energy_above_hull_meV_per_atom": 210, "magnetic_order": "antiferromagnetic"}, "notes_on_the_results": {"notes": ["It isn't an altermagnet, since a translation takes one spin's atoms to the other's, which makes the two spins' bands the same at every k-point. None of the orders that were searched is one.", "The remaining notes are on the crystal's structure and ground state.", "Its volume ends 5% smaller than in the measured structure from which it began. The calculation leaves out thermal and zero-point expansion."]}}